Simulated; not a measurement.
{"property": "migration barrier of a dopant or an impurity", "host": "WS2", "host_structure": "bulk 2H", "guest": "C", "defect": "interstitial C", "charge": -2, "unpaired_electrons": 0, "choice_of_charge": "A rough first look in r²SCAN tried the charges +4, +2, 0 and −2, and set aside +4 and +2, for which it had no lowest form that held its carriers. This one was taken as the lowest of the rest over part of the gap. It needn't be the stable one at a given Fermi level.", "definition": "The highest point of the lowest path that was found on which the guest can travel without end in at least one direction, counted from the defect's lowest form (a form is a relaxed local minimum), at a fixed charge and spin. As for diffusion in equilibrium, the path needn't pass through that form, though a guest that starts there has to get out of it first. The guest may take a host atom's site while that atom stays beside it (within 3.3 Å for the lowest form, unless the path has a lower one, and about 4.7 Å on the way, or 0.3 Å more in the larger cell). It leaves out the energy to form the defect, and any trapping at others.", "method": "Plane-wave PAW DFT in our DFT code, on the host's measured lattice (Schutte et al., 1987, doi:10.1016/0022-4596(87)90057-0), with the supercell fixed and all atoms free, but for one far atom in each layer, whose two coordinates along the layer were fixed to keep the layers in register. Forms were relaxed from many starts and joined by climbing-image elastic bands, in r²SCAN at 420 eV, in 72 sites with one mean-value k-point. The search then went on from its low forms and hops in 192 sites with one mean-value k-point. In all it took 185 relaxations and 142 bands in r²SCAN. r²SCAN's barrier is from single points on the deciding structures, at 520 eV with 2×2×2 k-points. HSE06's adds to each of those the change from r²SCAN to HSE06 in the 72-site cell, where both relaxed the forms and the bands. HSE06 had no search of its own. The barrier has no spin polarisation. Single points at 420 eV, with the searches' k-points, then tested the lowest form and the highest saddle against r²SCAN's triplet and, if that lay under 2.5 eV above, against a start with opposite spins. Warnings about magnetism can come from those. A charged cell has a uniform background, and no correction, which would nearly cancel in a barrier. There is no zero-point, thermal, spin–orbit or added dispersion term.", "known_errors": "Against measured barriers of interstitials, r²SCAN missed 13 in covalent semiconductors, mostly silicon, by 0.11 eV on average (at worst 0.75 too low); 5 of H, Li and He in TiO₂, SnO₂ and In₂O₃ by 0.42 eV on average (at worst 1.15 too low); and 10 loosely measured ones, most in nitrides, by 0.43 eV on average (at worst 1.15 too low). HSE06 did about as well. None was of a halogen or in HfO₂, ZrO₂ or Al₂O₃, and a measured barrier can include trapping or be along a harder direction. The search can miss a lower form or path. A second one, with other random starts and twice the effort, moved 3 of 97 barriers by over 0.1 eV. VASP, on the same structures, came within 0.02 eV of 18 r²SCAN barriers of closed-shell defects in hosts with a gap, on average, and 0.11 at worst.", "migration_barrier_eV": {"r2SCAN": null, "HSE06": null}, "why_null": {"r2SCAN": "In r²SCAN, at the saddle, electrons have spread into the host's conduction band, so the defect doesn't hold this charge there.", "HSE06": "In r²SCAN, at the saddle, electrons have spread into the host's conduction band, so the defect doesn't hold this charge there."}, "path": {"about": "Structures and energies here are r²SCAN's as relaxed, before the final single points, and energies count from form A. A letter stands for all of a form's copies by symmetry, and a hop may be taken either way. Up to five of the lowest forms are listed, with those on the path. Other atoms than those named may lie well off their sites.", "forms": {"A": {"r2SCAN_energy_eV": 0.0, "is": "C 0.6 Å from a site of S, with a displaced S atom 1.7 Å from it. Nearest to the guest are 1 S at 1.68 Å."}, "B": {"r2SCAN_energy_eV": 2.83, "is": "C between the sites. Nearest to the guest are 3 W at 2.01 Å and 6 S at 2.44 Å."}, "C": {"r2SCAN_energy_eV": 3.75, "is": "C between the sites. Nearest to the guest are 1 S at 1.58 Å."}, "D": {"r2SCAN_energy_eV": 3.75, "is": "C between the sites. Nearest to the guest are 2 S at 1.63 Å."}, "E": {"r2SCAN_energy_eV": 3.81, "is": "C between the sites. Nearest to the guest are 3 S at 1.78 to 1.79 Å and 1 W at 2.07 Å."}}, "hops": [{"hop": 1, "between": ["A", "B"], "largest_moves": "C by 2.0 Å and S by 1.1 Å", "r2SCAN_energies_along_it_eV": [0.0, 0.37, 2.22, 3.72, 3.82, 3.15, 2.83], "is_the_highest": true}], "a_sequence_of_hops_that_repeats": [1, 1], "at_the_highest_saddle": "Nearest to the guest are 1 S at 1.78 Å and 3 W at 1.99 to 2.19 Å.", "r2SCAN_top_of_the_lowest_path_found_that_passes_through_A_as_relaxed_eV": 3.82}, "r2SCAN_as_relaxed_by_sites_in_the_supercell_eV": {"72": 3.82, "192": 3.8, "72, for the larger cell's form and saddle": 3.83}, "structures": {"about": "The cells are the host's measured ones. The atoms are those within 4.5 Å of the guest, in Å from it, as r²SCAN relaxed them. The saddle needn't lie beside the lowest form.", "space_group": "P6_3/mmc (194)", "conventional_cell_ang": [[3.153, 0.0, 0.0], [-1.577, 2.731, 0.0], [0.0, 0.0, 12.323]], "supercell_ang": [[12.612, 0.0, 0.0], [-6.306, 10.922, 0.0], [0.0, 0.0, 24.646]], "lowest_form": ["C 0.00 0.00 0.00", "S 0.00 0.00 -1.68", "W 0.00 1.79 1.13", "W 1.55 -0.90 1.13", "W -1.55 -0.90 1.13", "S 0.00 0.00 2.74", "S 1.53 2.67 -0.51", "S 3.08 -0.02 -0.51", "S -1.53 2.67 -0.51", "S 1.55 -2.66 -0.51", "S -3.08 -0.01 -0.51", "S -1.55 -2.66 -0.51", "W 3.15 1.82 1.03", "W -3.15 1.82 1.03", "W 0.00 -3.63 1.03", "S 1.60 2.75 2.62", "S 3.19 0.01 2.62", "S -1.61 2.76 2.62", "S -3.19 0.01 2.62", "S -1.59 -2.77 2.62", "S 1.58 -2.77 2.62", "S 0.00 1.83 -3.77", "S 1.59 -0.92 -3.77", "S -1.60 -0.92 -3.78"], "highest_saddle": ["C 0.00 0.00 0.00", "S 0.99 -0.92 -1.16", "W 1.22 1.35 0.79", "W -0.40 -1.90 0.54", "W -1.84 1.11 0.42", "S -0.30 2.24 -1.04", "S -2.08 -0.88 -1.07", "S 1.16 -0.73 2.14", "S -1.94 -0.74 2.06", "S -0.46 2.13 2.22", "W 2.72 -1.62 0.57", "S 2.74 2.04 -0.90", "S -0.43 -3.66 -1.02", "W -3.58 -1.68 0.58", "W -0.39 3.92 0.62", "S -3.51 1.99 -1.03", "S -0.39 -3.56 2.22", "S 2.88 2.07 2.33", "S 1.17 1.11 -4.01", "S -0.42 -1.62 -4.02", "S 4.30 -0.70 -0.97", "S -3.47 1.95 2.09", "W 4.31 1.10 0.63"]}, "warnings_in_any_run_including_those_set_aside": {"cutoff_below_recommended": "The cutoff of 420 eV is below the recommended 500 eV.", "lost_moment": "An atom or the cell lost its initial magnetic moment.", "neb_end_point": "The last end point has a residual force of 0.18 eV/Å, so the barrier from this end point is underestimated.", "neb_electronic_states": "The barrier may be based on energies from two different electronic states.", "barrier_in_doubt": "The path is highest at an end point, so it has no barrier, to the accuracy of force_tolerance.", "gap_may_close": "The band gap may be spurious or overestimated because this calculation uses exact exchange with too few k-points."}, "run_times": ["a first look at one charge, with several r²SCAN relaxations side by side, in our DFT code (73 atoms): 176 s on 16 vCPUs (AMD EPYC).", "a stretch of the search, which is many r²SCAN relaxations and elastic bands, in our DFT code, 10 runs (73 to 193 atoms): 776 to 8,268 s each on 16 vCPUs (AMD EPYC).", "r²SCAN single point, in our DFT code, 2 runs (73 atoms): 19 to 30 s each on 16 vCPUs (AMD EPYC).", "r²SCAN single point, at the higher cutoff and on the finer mesh, in our DFT code, 3 runs (193 atoms): 276 to 407 s each on 16 vCPUs (AMD EPYC, Intel Xeon).", "relaxations in r²SCAN and then in HSE06, in our DFT code (73 atoms): 82 s on 16 vCPUs (AMD EPYC).", "elastic bands in r²SCAN and then in HSE06, with their ends' relaxations, in our DFT code, 2 runs (73 atoms): 616 to 908 s each on 16 vCPUs (AMD EPYC).", "HSE06 single point, in our DFT code (73 atoms): 71 s on 16 vCPUs (AMD EPYC).", "r²SCAN single points that test a closed shell against spin-polarised states, in our DFT code (193 atoms): 871 s on 16 vCPUs (AMD EPYC).", "r²SCAN and HSE06 single points that test a closed shell against spin-polarised states, in our DFT code, 2 runs (73 atoms): 399 to 714 s each on 16 vCPUs (AMD EPYC)."]}